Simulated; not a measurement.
{"formula": "Na4CeY3S8", "space_group": "R-3m", "property": "effective masses", "method": {"name": "r²SCAN without spin–orbit coupling or phonons, as the bare bands' conductivity masses, averaged over each edge's carriers at 300 K", "program": "The DFT code and BoltzTraP2 26.3.1", "known_error": "We have no test on magnets or on bands as narrow as its holes', whose masses depend strongly on the functional, and whose real carriers often hop as small polarons."}, "notes": ["A carrier's mass is the harmonic mean over directions.", "The distance to the next band is the least at one k-point, among the states within 0.1 eV of the edge.", "A density-of-states mass is that of one band with both spins which would hold as many carriers.", "The moments are held in their order, which a real crystal may have lost at 300 K. Another order, even of nearly the same energy, can halve or double a heavy mass.", "Values are capped at 50 mₑ. A heavier mass is only rough, and the interpolation's noise can make it far too light.", "The calculated cell is nearly 4 copies of a smaller one. That folds the bands, so the next band can be the same one, brought from another wavevector.", "The remaining notes are on the crystal's structure and ground state.", "r²SCAN leaves the 4f electron of trivalent Ce at the Fermi level, which can make an insulator a metal. A partly filled 4f shell has several states in r²SCAN, and a calculation can end in one that is up to 0.1 eV per atom above the lowest.", "Beside the open 4f shell of trivalent Ce, Eu or Yb, the gap in r²SCAN usually opens at the 4f levels, and was 4 to 8 times too narrow in our tests on five oxides.", "r²SCAN can choose the wrong magnetic order, or give one to a crystal that really has none."], "caution": "Some of these results are doubtful; see the notes after them.", "values": {"electron_mass_mₑ": 0.71, "electron_masses_by_direction_mₑ": {"in the ab plane": 0.66, "along c": 0.85}, "electron_density_of_states_mass_mₑ": 0.84, "effective_density_of_conduction_states_at_300_K_per_cm3": 1.9e+19, "distance_to_the_next_conduction_band_of_its_spin_eV": 0.0, "distance_to_the_conduction_bottom_of_the_other_spin_eV": 0.04, "hole_mass_mₑ": "over 50", "hole_masses_by_direction_mₑ": {"in the ab plane": "over 50", "along c": "over 50"}, "hole_density_of_states_mass_mₑ": 19, "effective_density_of_valence_states_at_300_K_per_cm3": 2e+21, "distance_to_the_next_valence_band_of_its_spin_eV": 2.07, "distance_to_the_valence_top_of_the_other_spin_eV": 2.05}, "structure": {"cell": {"a": 8.051, "c": 19.861}, "sites": [["Na", "3a", 0, 0, 0], ["Na", "9e", 0.5, 0, 0], ["Ce", "3b", 0, 0, 0.5], ["Y", "9d", 0.5, 0, 0.5], ["S", "6c", 0, 0, 0.2425], ["S", "18h", 0.1624, 0.8376, 0.0898]], "relaxed_in": "r²SCAN", "starting_structure": "a calculated one from the Alexandria database"}, "ground_state": {"method": "r²SCAN", "program": "dft", "energy_above_hull_meV_per_atom": 6, "magnetic_order": "ferromagnetic", "kind_of_order_is_decided_in_this_method": false}, "notes_on_the_results": {"notes": ["Two bands of one spin meet at the conduction bottom, to within 5 meV.", "Holes: 670 mₑ in the ab plane and 3400 along c, with a harmonic mean of 920. Their density-of-states mass, that of one band with both spins which would hold as many carriers as all their valleys do, is 18.6 mₑ. At the edge's own wavevector, the next band of its spin lies 2.18 eV lower. Among the states within 0.1 eV of the edge, that vertical distance falls to about 2.07 eV. The other spin's edge lies about 2.05 eV lower.", "The gap of these bands, 0.70 eV, is well under HSE06's, 2.79, so their edges may be other states than the real ones, or have other shapes.", "The conduction band may be cerium's 4f, which r²SCAN misplaces.", "The remaining notes are on the crystal's structure and ground state.", "The magnetic order is undecided, since the lowest states are too close to rank with confidence. The spins lie 8.1 Å or more apart and hardly couple, so they would be paramagnetic at all but the lowest temperatures."]}, "run_times": {"this_property": ["r²SCAN single point with band energies, 6 runs (16 atoms, 128 k-points, spin-polarised): from 34 s (bands at 19 k-points) to 1.8 min (bands at 320 k-points) on 16 vCPUs (Intel Xeon), summing to 6.9 min.", "BoltzTraP2, band interpolation and Boltzmann transport (16 atoms, 8 bands, 295 irreducible k-points): 7 s on 4 vCPUs (Intel Xeon).", "Together these used 1.9 vCPU-hours."]}}